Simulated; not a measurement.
{"formula": "GaAs", "space_group": "F-43m", "property": "point defect", "of": {"defect": "Pb on Ga's site"}, "method": {"name": "HSE06 supercell at one k-point, with the atoms relaxed from where r²SCAN left them after a search in PBEsol, and corrected for its size, with r²SCAN's changes of energy in a larger supercell of 128 atoms", "program": "VASP 6.6.1, with our DFT code for the band gap and the permittivities, and pydefect 0.10.1 for the correction", "known_error": "This sort of defect wasn't checked systematically, but donors' levels deeper than 0.1 eV were 0.3 eV from measured ones on average, and anion vacancies' 0.5 eV; those tests had no larger supercell and no relaxation in the hybrid. This method failed a later check on impurities of many sorts, though it would have passed without the cases in Ge. It missed 11 of 52 measured levels, and we allowed at most a fifth. With each missed one put at a band edge, it was off by 17% of the gap on average, and a guess of mid-gap by 24%. That leaves out 54 more, which it hadn't settled or hadn't been run for. Of the 33 in hosts other than Ge it missed 2, and was off by 9%, against that guess's 24%."}, "notes": ["Charges from +1 to −1 were calculated, in a supercell of 54 atoms whose images lie 12.0 Å apart. There, at one mean-value k-point, away from Γ, VASP relaxed eleven defect structures with PBEsol, and then, with r²SCAN, the best at each charge that the defect held. A relaxation stops, often at its first step in the second functional, once it is predicted to gain under 4 meV more in the first or 8 meV in the second, and that gain is counted. One that runs out of steps may have up to 50 meV left. The size correction (after Kumagai and Oba) uses a static permittivity of 13.6.", "Spin–orbit coupling is left out, and could move a level in the 6p shell of Pb by half an eV or more, though hardly one in its 6s shell.", "Only the nearest neighbours are listed, so longer bonds may be left out."], "caution": "Some of these results are doubtful; see the notes after them.", "structure": {"cell": {"a": 5.666}, "sites": [["Ga", "4a", 0, 0, 0], ["As", "4c", 0.25, 0.25, 0.25]], "relaxed_in": "r²SCAN", "starting_structure": "a measured one from the Crystallography Open Database"}, "values": {"host_band_gap_eV": 1.35, "stable_charges": [1, 0], "further_charges_may_be_stable": true, "transition_levels": [{"charges": "+1/0", "above_valence_band_eV": null, "below_conduction_band_eV": null}]}, "ground_state": {"method": "r²SCAN", "program": "our DFT code", "energy_above_hull_meV_per_atom": 0, "magnetic_order": "none"}, "notes_on_the_results": {"notes": ["VASP then relaxed the perfect cell and three of the defect's structures in HSE06, on the same lattice. The perfect cell's atoms hardly moved. The valence-band top is the perfect cell's highest level, moved by r²SCAN's step from its k-point to the true top, and the gap of 1.4 eV is HSE06's by our DFT code.", "With r²SCAN, VASP also relaxed the states that are stable or nearly so in a larger supercell, of 128 atoms whose images lie 16.0 Å apart, and corrected them likewise. That changed their energies by −0.01 eV at +1, −0.14 eV at 0 and −0.09 eV at −1. HSE06 wasn't run in that cell, and its energies at those charges are given the same changes. A still larger cell might move a level by up to as much again, either way.", "As the Fermi level rises through the gap, the defect's charge goes from +1 to 0. (+1/0) isn't settled: at a charge of 0, the search for a trapped electron found only one that has at most a quarter of its orbital on any one atom, and whose depth this method can't give. It isn't known whether the defect can turn negative.", "Counting from the valence-band top, the study from r²SCAN's energies, in the same gap, has (+1/0) at 1.18 eV.", "At a charge of +1, it has 4 As at 2.63 Å, where Ga had 4 As at 2.45 Å.", "At a charge of −1 it can rearrange, but the best such structure that was found misses being stable by 0.29 eV where it comes nearest: it has 4 As at 2.76 to 3.02 Å, where Ga had 4 As at 2.45 Å, and lies 0.7 Å off the site, and one As atom has moved 1.2 Å away from the defect's site.", "The defect's own relaxation in HSE06 gained 0.01 eV at +1, 0.01 eV at 0 and 0.01 eV at −1.", "These further numbers aren't settled. By HSE06's own states, at +1, 0 and −1, (+1/0) lies 0.03 eV inside the conduction band.", "The functionals r²SCAN, HSE06 and DD-RSH-CAM agree that this defect can turn positive (a donor level), and that it is stable at a charge of +1 and 0. A level counts here however deep it is, and needn't dope the crystal. Further charges may be stable in HSE06. The one level that can be compared is (+1/0): r²SCAN and DD-RSH-CAM put it 87% and 93% of the way up their gaps, and differ by 6% of the gap. Levels that aren't settled in HSE06 are left out of this comparison, and the functionals may differ more on those. These results aren't independent: each hybrid starts from r²SCAN's structures and spins and tries no other charge, and r²SCAN takes HSE06's band edges.", "Across a series of dopants on Ga's site in this crystal, r²SCAN, HSE06 and DD-RSH-CAM mostly agree on the trend of the levels that all three give as values. Among 19 dopants, 142 pairs of those levels have the same charges and lie at least 5% of the gap apart in some functional, and all three put 128 of these pairs in the same order. That leaves out any level that one of them doesn't settle, on which they may agree less. On whether a dopant can turn positive, negative, both or neither anywhere in the gap, they agree for 26 of the 29 whose stable charges all three give.", "The remaining notes are on the crystal's structure and ground state.", "At its size, the gap in r²SCAN is typically 20 to 40% too narrow, by our tests, and can be under half the real one."]}, "run_times": {"this_property": ["Our DFT code, r²SCAN single point (2 atoms, 6×6×6 k-mesh): 3 s on 4 vCPUs (AMD EPYC).", "Our DFT code, HSE06 single point with band energies (2 atoms, 7×7×7 k-mesh, bands at 1 k-point): 8 s on 16 vCPUs (AMD EPYC).", "Our DFT code, r²SCAN single point with band energies (2 atoms, 7×7×7 k-mesh, bands at 4 k-points): 4 s on 4 vCPUs (AMD EPYC).", "Our DFT code, r²SCAN DFPT Γ-point phonons, permittivity and Born charges with their ground state (2 atoms, 8×8×8 k-mesh, further k-points of its own for the field's response): 16 s on 4 vCPUs (Intel Xeon).", "pydefect, finite-size charge corrections, 20 runs: 2 to 4 s each on 4 vCPUs, summing to 52 s.", "Its runs, timed or not, include those on the perfect crystal, and the semilocal search for the defect's structures."]}}